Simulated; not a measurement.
{"material": "P6₃/mcm Sc₅Ge₃(0001) on P6₃/mmc Os(0001)", "family": "joints between two conductors", "design": {"substrate": "Os", "film": "Sc5Ge3", "fit": 1}, "method": "One abrupt interface between two stoichiometric slabs in vacuum, at 0 K, with the film strained to the substrate. Indices are on the axes of each space group's standard setting. Each crystal was relaxed beforehand in r²SCAN+rVV10 in VASP. The learned potential PET-MAD ranked its faces and endings, and with D3 chose the arrangement, and but for magnetic metals and some other magnets set the film's thinning and inner displacements and each slab's far face, which DFT holds as they are. r²SCAN+rVV10 in our DFT code (PAW, 480 eV, dipole correction) relaxed up to 6 Å on each side of the interface, and the same atoms of each slab alone, for up to three pairs of endings. The values are those of the pair with the highest work of separation less the cost of its two cuts, which is the potential's less what the bare slabs gain in DFT.", "check_against_measurements": {"summary": "The works were compared with published values for 30 pairs. The 6 pairs of solid elements, whose values rest on estimated surface energies, were 0.27 J/m² off (root mean square), but the 24 of a metal on a carbide, nitride or boride, mostly measured as liquid drops and then raised by 28% (the median by which the solid metals' calculated surface energies exceed their liquids' measured surface tensions), were 1.3 J/m² too high on average, and their differences hardly beat predicting none (1.15 against 1.26 J/m²). The work functions of 41 faces, nearly all of elements, were 0.31 eV off, and 0.11 eV too low on average. Works between other compounds, and the distance, are unchecked. About a fifth of the library was added after this comparison: most of its magnets, ordered alloys and semimetals, every crystal of over 24 atoms, and those with Pr, Nd or a noble gas.", "properties": {"work of separation": {"bar": "missed, with an error in a change of 1.18 J/m², against a bar of 0.45 and 1.44 for predicting no change", "least_change_taken_as_resolved": "1.45 J/m²"}, "contact potential": {"bar": "missed, with an error in a change of 0.41 eV, against a bar of 0.30 and 0.82 for predicting no change", "least_change_taken_as_resolved": "0.45 eV"}}}, "warnings": ["Nothing tests how far the two crystals would react in time, or whether this interface could be grown. Other faces, endings or oxygen contents can give very different values."], "substrate": {"formula": "Os", "space_group": "P6_3/mmc", "lattice_lengths_A": [2.728, 2.728, 4.315], "face": "(0001)", "cells_in_the_ending": 1, "outer_planes_before_relaxing": "Os, Os at 2.2 Å", "bare_work_function_eV": 5.47}, "film": {"formula": "Sc5Ge3", "space_group": "P6_3/mcm", "lattice_lengths_A": [7.926, 7.926, 5.889], "face": "(0001)", "cells_in_the_ending": 1, "outer_planes_before_relaxing": "Sc₃Ge₃, Sc₂ at 1.5 Å, Sc₃Ge₃ at 2.9 Å", "on_the_relaxed_bare_face": "each element's outermost atom lies at a depth of 0.0 Å for Ge and 0.1 Å for Sc", "note": "The lattice lengths are the unstrained crystal's, and the bare levels the strained film's.", "bare_work_function_eV": 4.25}, "fit": "1 cell of Sc₅Ge₃(0001) on 9 of Os(0001), with [2-1-10] along [11-20], in 58.0 Å² and 86 atoms; the film is strained by +3.3% and +3.3% in the plane and −1.5% along its normal", "values": {"work_of_separation_J_per_m2": 3.84, "shortest_distance_across_A": 2.49, "contact_potential_eV": -1.22}, "standard_errors": {}, "definitions": {"work_of_separation_J_per_m2": "The energy to part the interface into two relaxed slabs, with the film still strained.", "shortest_distance_across_A": "The shortest distance between an atom of the substrate and one of the film.", "contact_potential_eV": "The film's work function less the substrate's, on the bare faces that join."}, "search": ["the learned potential PET-MAD, with D3's dispersion, relaxed 32 placings of 3 pairs of endings, and has a work of separation of 3.80 J/m² for this one", "Os ends, before relaxing and in one cell of its face, in Os, Os at 2.2 Å", "Sc₅Ge₃ ends, before relaxing and in one cell of its face, in Sc₃Ge₃, Sc₂ at 1.5 Å, Sc₃Ge₃ at 2.9 Å"], "other_endings": ["in the same DFT with Sc₅Ge₃ ending in Sc, Sc₃Ge₃ at 1.5 Å, Sc₂ at 2.9 Å (the cut goes through a plane of Sc₂, and leaves it partly filled, with Sc), which ranks 0.68 J/m² behind: contact potential −2.62 eV and work of separation 3.14 J/m², with a bare work function of 2.85 eV for Sc₅Ge₃ and Sc–Os nearest across (its joined cell's furthest atom, of Sc, moved 0.92 Å)", "in the same DFT with Sc₅Ge₃ ending in Sc₂, Sc₃Ge₃ at 1.5 Å, Sc₂ at 2.9 Å, which ranks 0.81 J/m² behind: contact potential −3.08 eV and work of separation 3.03 J/m², with a bare work function of 2.39 eV for Sc₅Ge₃ and Sc–Os nearest across (its joined cell's furthest atom, of Ge, moved 0.54 Å)"], "bonding": "shortest distance across 2.49 Å (Ge–Os, the film's atom first); contacts within 1.17 times their covalent radii and 0.7 Å of both atoms' shortest: Ge–Os 15.5 per nm² at 2.49–2.76 Å, Sc–Os 19.0 per nm² at 2.59–3.32 Å", "structure": {"cell_A": [[8.185, 0.0, 0.0], [-4.093, 7.089, 0.0], [0.0, 0.0, 35.84]], "symbols": "Os Os Os Os Os Os Os Os Os Os Os Os Os Os Os Os Os Os Os Os Os Os Os Os Os Os Os Os Os Os Os Os Os Os Os Os Os Os Os Os Os Os Os Os Os Os Os Os Os Os Os Os Os Os Sc Sc Sc Sc Sc Ge Ge Ge Sc Sc Sc Sc Sc Ge Ge Ge Sc Sc Sc Sc Sc Ge Ge Ge Sc Sc Sc Sc Sc Ge Ge Ge", "substrate_atoms": 54, "positions_from_the_learned_potential_A": [[0.0, 1.58, 6.61], [1.37, 0.79, 8.7], [0.0, 1.58, 10.88], [1.36, 0.78, 13.03], [0.01, 1.58, 15.22], [1.42, 0.73, 17.3], [-1.36, 3.94, 6.61], [0.0, 3.15, 8.7], [-1.36, 3.94, 10.88], [0.0, 3.15, 13.04], [-1.36, 3.94, 15.19], [-0.02, 3.18, 17.35], [-2.72, 6.3, 6.61], [-1.36, 5.51, 8.7], [-2.73, 6.3, 10.88], [-1.37, 5.51, 13.03], [-2.74, 6.27, 15.2], [-1.38, 5.49, 17.35], [2.73, 1.58, 6.61], [4.1, 0.79, 8.7], [2.73, 1.58, 10.88], [4.1, 0.79, 13.03], [2.73, 1.57, 15.18], [4.12, 0.86, 17.3], [1.37, 3.94, 6.61], [2.73, 3.15, 8.7], [1.36, 3.94, 10.88], [2.72, 3.16, 13.03], [1.34, 3.97, 15.21], [2.65, 3.13, 17.3], [0.0, 6.3, 6.61], [1.37, 5.51, 8.7], [0.0, 6.3, 10.88], [1.36, 5.52, 13.04], [-0.01, 6.31, 15.22], [1.35, 5.58, 17.34], [5.46, 1.58, 6.61], [6.82, 0.79, 8.7], [5.46, 1.58, 10.88], [6.83, 0.79, 13.04], [5.49, 1.58, 15.2], [6.88, 0.77, 17.34], [4.1, 3.94, 6.61], [5.46, 3.15, 8.7], [4.09, 3.94, 10.88], [5.46, 3.15, 13.04], [4.09, 3.92, 15.22], [5.49, 3.15, 17.35], [2.73, 6.3, 6.61], [4.1, 5.51, 8.7], [2.73, 6.3, 10.88], [4.09, 5.51, 13.04], [2.73, 6.3, 15.22], [4.04, 5.47, 17.34], [2.73, 6.31, 29.23], [-1.36, 3.94, 29.23], [4.75, 1.58, 27.67], [-2.37, 6.91, 27.66], [1.72, 3.33, 27.66], [-0.51, 1.58, 28.01], [4.35, 4.38, 28.01], [0.26, 5.85, 28.01], [-1.36, 3.94, 26.41], [2.73, 6.3, 26.41], [0.72, 1.57, 24.94], [3.74, 3.32, 24.94], [-0.36, 6.92, 24.94], [5.9, 1.58, 24.97], [-2.95, 5.92, 24.97], [1.14, 4.32, 24.97], [2.73, 6.3, 23.47], [-1.36, 3.94, 23.48], [4.77, 1.56, 22.16], [-2.39, 6.91, 22.17], [1.72, 3.35, 22.16], [-0.46, 1.58, 22.17], [4.33, 4.33, 22.17], [0.23, 5.9, 22.16], [-1.36, 3.94, 20.25], [2.72, 6.3, 20.25], [0.67, 1.62, 19.62], [3.8, 3.33, 19.61], [-0.39, 6.88, 19.61], [5.76, 1.57, 19.43], [-2.89, 6.05, 19.43], [1.23, 4.2, 19.43]], "relaxed_positions_A": [[0.0, 1.58, 6.61], [1.37, 0.79, 8.7], [0.0, 1.58, 10.88], [1.38, 0.77, 13.07], [0.02, 1.58, 15.22], [1.45, 0.72, 17.3], [-1.36, 3.94, 6.61], [0.0, 3.15, 8.7], [-1.36, 3.94, 10.88], [0.02, 3.14, 13.08], [-1.36, 3.93, 15.19], [-0.01, 3.18, 17.34], [-2.72, 6.3, 6.61], [-1.36, 5.51, 8.7], [-2.73, 6.3, 10.88], [-1.35, 5.5, 13.07], [-2.73, 6.28, 15.2], [-1.37, 5.49, 17.33], [2.73, 1.58, 6.61], [4.1, 0.79, 8.7], [2.73, 1.58, 10.88], [4.11, 0.78, 13.07], [2.74, 1.57, 15.19], [4.12, 0.86, 17.29], [1.37, 3.94, 6.61], [2.73, 3.15, 8.7], [1.36, 3.94, 10.88], [2.74, 3.15, 13.07], [1.36, 3.95, 15.19], [2.65, 3.14, 17.29], [0.0, 6.3, 6.61], [1.37, 5.51, 8.7], [0.0, 6.3, 10.88], [1.38, 5.51, 13.07], [-0.0, 6.31, 15.21], [1.36, 5.56, 17.32], [5.46, 1.58, 6.61], [6.82, 0.79, 8.7], [5.46, 1.58, 10.88], [6.85, 0.78, 13.08], [5.49, 1.58, 15.2], [6.89, 0.76, 17.32], [4.1, 3.94, 6.61], [5.46, 3.15, 8.7], [4.09, 3.94, 10.88], [5.47, 3.14, 13.07], [4.1, 3.92, 15.22], [5.5, 3.14, 17.35], [2.73, 6.3, 6.61], [4.1, 5.51, 8.7], [2.73, 6.3, 10.88], [4.1, 5.5, 13.08], [2.74, 6.3, 15.22], [4.07, 5.48, 17.32], [2.74, 6.3, 29.27], [-1.35, 3.93, 29.27], [4.76, 1.57, 27.71], [-2.36, 6.9, 27.7], [1.73, 3.31, 27.71], [-0.5, 1.56, 28.05], [4.36, 4.37, 28.05], [0.27, 5.84, 28.05], [-1.35, 3.93, 26.45], [2.74, 6.29, 26.46], [0.73, 1.56, 24.98], [3.75, 3.31, 24.98], [-0.35, 6.91, 24.98], [5.91, 1.56, 25.01], [-2.94, 5.9, 25.01], [1.15, 4.31, 25.01], [2.74, 6.29, 23.53], [-1.35, 3.92, 23.51], [4.77, 1.55, 22.18], [-2.39, 6.88, 22.18], [1.73, 3.32, 22.18], [-0.48, 1.56, 22.16], [4.35, 4.35, 22.15], [0.26, 5.86, 22.16], [-1.35, 3.92, 20.28], [2.74, 6.29, 20.35], [0.71, 1.62, 19.61], [3.8, 3.28, 19.62], [-0.38, 6.86, 19.63], [5.76, 1.53, 19.41], [-2.88, 6.05, 19.41], [1.26, 4.19, 19.41]], "largest_force_eV_per_A": 0.03}, "run_times": ["structure search with the learned potential PET-MAD and D3 (86 atoms): 133 s on 16 vCPUs (Intel Xeon).", "r²SCAN+rVV10 relaxation of a slab in our DFT code, 7 runs (32 to 86 atoms): 38 to 284 s each on 16 vCPUs (Intel Xeon).", "r²SCAN+rVV10 single point of a slab in our DFT code, 3 runs (86 atoms): 107 to 159 s each on 60 vCPUs (AMD EPYC, Intel Xeon).", "r²SCAN+rVV10 single point of a slab in our DFT code, 4 runs (32 to 54 atoms): 58 to 193 s each on 16 vCPUs (AMD EPYC, Intel Xeon)."]}